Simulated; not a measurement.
{"formula": "Ca4ZnCoSi4O14", "space_group": "P-4", "property": "phonon spectrum", "method": {"name": "harmonic phonons by finite displacements in r²SCAN+U", "program": "Our DFT code for the forces and phonopy 4.13 for the interpolation, with our own scripts for the force constants and sums", "known_error": "In our tests of r²SCAN, 11 of 136 crystals with a measured structure had an imaginary mode, and in 7 crystals whose lowest mode was at 20i to 73i cm⁻¹, VASP's lay within 9 cm⁻¹ of it."}, "notes": ["The force constants are from frozen waves at 6 distinct wavevectors, on a superlattice that is at least 9 Å across.", "The LO–TO splitting is from Born charges and ε∞ found by perturbation theory in our DFT code with PBEsol+U, on the crystal as relaxed in PBEsol+U, with a U of 3.32 eV on Co, so the longitudinal modes and the highest frequency are less sure than the rest.", "The optical frequencies at Γ are without the shift of the longitudinal modes.", "The zone's boundary is listed only where a wave doubles the cell.", "The dispersion's lines are in the reciprocal axes of the conventional cell, and run from Γ up to the wave that doubles the primitive cell. A point with * is interpolated, which is least sure for the lowest branches, and can make a real mode imaginary. At ζ = 0 the longitudinal modes have their shift for that direction. On a superlattice under 10 Å across, a low mode with * can be off by half or more, as one was in our test of HfVGe. A mode with * that lies below the lowest calculated one may be the interpolation's own error.", "A negative frequency is an imaginary one.", "The remaining notes are on the crystal's structure and ground state.", "In our tests on oxides, the gap in r²SCAN with a U missed measured ones by 0.5 eV on average, and was about as often too wide as too narrow.", "r²SCAN+U can choose the wrong magnetic order, or give one to a crystal that really has none."], "caution": "Some of these results are doubtful; see the notes after them.", "structure": {"cell": {"a": 7.821, "c": 4.997}, "sites": [["Ca", "4h", 0.1682, 0.3311, 0.4977], ["Zn", "1a", 0, 0, 0], ["Co", "1c", 0.5, 0.5, 0], ["Si", "4h", 0.1403, 0.6414, 0.9321], ["O", "2g", 0, 0.5, 0.8157], ["O", "4h", 0.0807, 0.8148, 0.7785], ["O", "4h", 0.1424, 0.6419, 0.2517], ["O", "4h", 0.3137, 0.5834, 0.7768]], "relaxed_in": "r²SCAN+U (U = 2.3 eV on Co)", "starting_structure": "a calculated one from the Alexandria database"}, "values": {"has_imaginary_modes": true, "most_imaginary_frequency_cm-1": -31, "most_imaginary_at": "X", "highest_frequency_cm-1": 1084, "optical_frequencies_at_gamma_cm-1": [49, 66, 66, 82, 120, 120, 127, 131, 137, 137, 158, 158, 160, 160, 160, 172, 195, 196, 199, 199, 211, 216, 246, 249, 258, 258, 265, 266, 271, 271, 285, 306, 311, 311, 336, 336, 369, 428, 447, 452, 452, 470, 473, 478, 484, 484, 502, 534, 534, 594, 594, 612, 613, 657, 672, 841, 841, 907, 908, 912, 912, 913, 980, 980, 991, 1014, 1016, 1026, 1026], "highest_longitudinal_frequency_at_gamma_cm-1": 1082, "frequencies_at_zone_boundary_cm-1": {"X": [-31, -25, 72, 73, 76, 78, 109, 110, 121, 121, 136, 138, 145, 146, 150, 151, 164, 167, 174, 180, 193, 194, 227, 233, 234, 237, 246, 246, 259, 263, 266, 266, 283, 283, 317, 318, 323, 323, 351, 352, 438, 439, 461, 465, 478, 481, 482, 485, 509, 515, 528, 529, 592, 592, 616, 616, 664, 665, 848, 848, 904, 904, 913, 914, 959, 960, 1003, 1007, 1012, 1013, 1035, 1035], "A": [20, 34, 67, 67, 87, 90, 106, 109, 109, 109, 125, 125, 140, 143, 153, 154, 155, 155, 172, 172, 174, 176, 219, 219, 228, 229, 244, 244, 249, 254, 262, 262, 275, 275, 321, 326, 340, 342, 344, 344, 443, 443, 458, 458, 481, 481, 490, 490, 499, 508, 513, 514, 588, 589, 610, 610, 666, 666, 856, 857, 905, 905, 908, 908, 953, 953, 1005, 1006, 1033, 1034, 1042, 1042], "R": [37, 37, 77, 83, 84, 89, 110, 112, 114, 114, 121, 125, 132, 134, 140, 141, 153, 156, 172, 174, 178, 181, 217, 219, 227, 229, 240, 240, 255, 256, 260, 262, 278, 279, 317, 318, 334, 339, 357, 357, 439, 441, 466, 470, 475, 478, 482, 485, 501, 504, 519, 521, 584, 587, 616, 618, 663, 664, 848, 848, 905, 906, 919, 922, 944, 944, 1002, 1003, 1025, 1025, 1054, 1055], "M": [50, 50, 72, 76, 79, 82, 94, 95, 95, 100, 120, 123, 142, 142, 153, 153, 177, 177, 182, 186, 215, 216, 223, 223, 223, 231, 248, 248, 252, 252, 263, 264, 285, 285, 309, 314, 320, 321, 375, 375, 441, 441, 457, 457, 475, 475, 489, 490, 490, 499, 531, 531, 591, 593, 618, 618, 666, 666, 853, 855, 904, 904, 908, 908, 955, 957, 1007, 1010, 1010, 1010, 1036, 1036], "Z": [53, 61, 61, 82, 89, 89, 113, 113, 114, 120, 120, 124, 128, 128, 129, 142, 149, 159, 159, 166, 179, 179, 196, 208, 236, 236, 242, 242, 245, 256, 273, 277, 277, 300, 326, 326, 326, 347, 347, 356, 435, 436, 456, 456, 474, 484, 486, 490, 490, 508, 524, 524, 582, 582, 622, 624, 664, 665, 842, 842, 911, 911, 913, 913, 927, 965, 997, 997, 1025, 1025, 1031, 1084]}, "dispersion_cm-1": {"(ζ, 0, 0)": {"ζ = 0": [0, 0, 0, 49, 66, 67, 82, 120, 127, 131, 136, 137, 146, 158, 159, 160, 160, 172, 186, 195, 196, 199, 201, 211, 216, 246, 249, 258, 263, 265, 266, 271, 285, 295, 306, 311, 311, 336, 344, 369, 428, 447, 452, 470, 473, 478, 484, 484, 502, 515, 534, 534, 594, 595, 612, 613, 657, 672, 841, 851, 907, 908, 912, 913, 949, 980, 991, 1001, 1014, 1016, 1026, 1041], "ζ = 1/4*": [-27, 39, 43, 47, 70, 88, 91, 111, 122, 124, 135, 136, 145, 152, 155, 157, 166, 172, 177, 187, 190, 203, 210, 220, 230, 245, 246, 251, 261, 262, 266, 269, 285, 291, 311, 314, 318, 333, 341, 364, 431, 443, 458, 470, 475, 478, 483, 485, 504, 518, 529, 533, 593, 593, 613, 615, 660, 669, 843, 851, 905, 906, 912, 914, 952, 970, 999, 1003, 1013, 1015, 1029, 1039], "ζ = 3/8*": [-36, 24, 56, 62, 81, 91, 102, 107, 118, 124, 135, 136, 143, 148, 153, 157, 165, 168, 173, 184, 190, 199, 220, 229, 234, 240, 244, 248, 259, 262, 265, 268, 284, 287, 314, 317, 319, 328, 344, 359, 435, 441, 460, 467, 478, 479, 483, 485, 506, 518, 527, 531, 592, 593, 615, 616, 662, 667, 846, 850, 904, 905, 913, 914, 955, 964, 1002, 1005, 1012, 1014, 1032, 1037], "ζ = 1/2": [-31, -25, 72, 73, 76, 78, 109, 110, 121, 121, 136, 138, 145, 146, 150, 151, 164, 167, 174, 180, 193, 194, 227, 233, 234, 237, 246, 246, 259, 263, 266, 266, 283, 283, 317, 318, 323, 323, 351, 352, 438, 439, 461, 465, 478, 481, 482, 485, 509, 515, 528, 529, 592, 592, 616, 616, 664, 665, 848, 848, 904, 904, 913, 914, 959, 960, 1003, 1007, 1012, 1013, 1035, 1035]}, "(ζ, ζ, 0)": {"ζ = 0": [0, 0, 0, 49, 66, 67, 82, 120, 127, 131, 136, 137, 146, 158, 159, 160, 160, 172, 186, 195, 196, 199, 201, 211, 216, 246, 249, 258, 263, 265, 266, 271, 285, 295, 306, 311, 311, 336, 344, 369, 428, 447, 452, 470, 473, 478, 484, 484, 502, 515, 534, 534, 594, 595, 612, 613, 657, 672, 841, 851, 907, 908, 912, 913, 949, 980, 991, 1001, 1014, 1016, 1026, 1041], "ζ = 1/4*": [-34, 40, 45, 73, 83, 91, 100, 108, 112, 126, 126, 132, 134, 147, 151, 160, 165, 168, 173, 191, 194, 208, 216, 225, 234, 240, 247, 250, 256, 261, 267, 269, 277, 291, 311, 316, 319, 328, 347, 372, 433, 442, 459, 468, 473, 478, 482, 486, 501, 512, 527, 534, 592, 593, 615, 617, 662, 670, 846, 853, 905, 906, 910, 912, 954, 965, 1002, 1005, 1012, 1014, 1031, 1039], "ζ = 1/2": [50, 50, 72, 76, 79, 82, 94, 95, 95, 100, 120, 123, 142, 142, 153, 153, 177, 177, 182, 186, 215, 216, 223, 223, 223, 231, 248, 248, 252, 252, 263, 264, 285, 285, 309, 314, 320, 321, 375, 375, 441, 441, 457, 457, 475, 475, 489, 490, 490, 499, 531, 531, 591, 593, 618, 618, 666, 666, 853, 855, 904, 904, 908, 908, 955, 957, 1007, 1010, 1010, 1010, 1036, 1036]}, "(0, 0, ζ)": {"ζ = 0": [0, 0, 0, 49, 66, 66, 82, 120, 120, 127, 131, 137, 137, 158, 158, 160, 160, 160, 180, 195, 199, 199, 207, 211, 216, 246, 249, 258, 258, 265, 269, 271, 271, 306, 311, 311, 332, 336, 336, 391, 428, 447, 452, 452, 471, 473, 480, 484, 484, 502, 534, 534, 594, 594, 613, 641, 657, 674, 841, 841, 908, 910, 912, 912, 914, 980, 980, 991, 1014, 1026, 1026, 1082], "ζ = 1/4*": [36, 44, 44, 80, 80, 88, 104, 114, 114, 133, 135, 135, 135, 145, 147, 147, 159, 159, 169, 177, 180, 180, 181, 220, 222, 235, 244, 245, 245, 265, 272, 277, 277, 314, 320, 320, 324, 341, 341, 375, 432, 441, 454, 454, 471, 479, 484, 486, 486, 506, 529, 529, 588, 588, 616, 633, 659, 671, 842, 842, 911, 911, 911, 912, 919, 979, 990, 990, 1022, 1025, 1025, 1083], "ζ = 1/2": [53, 61, 61, 82, 89, 89, 113, 113, 114, 120, 120, 124, 128, 128, 129, 142, 149, 159, 159, 166, 179, 179, 196, 208, 236, 236, 242, 242, 245, 256, 273, 277, 277, 300, 326, 326, 326, 347, 347, 356, 435, 436, 456, 456, 474, 484, 486, 490, 490, 508, 524, 524, 582, 582, 622, 624, 664, 665, 842, 842, 911, 911, 913, 913, 927, 965, 997, 997, 1025, 1025, 1031, 1084]}}, "density_of_states": {"bin_width_cm-1": 100, "percent_of_modes": [8, 22, 17, 8, 12, 7, 6, 0, 3, 9, 7], "percent_imaginary": 0.8}, "mean_frequency_cm-1": null, "zero_point_energy_meV_per_atom": null, "vibrational_entropy_J_per_K_mol_atoms": null, "isochoric_heat_capacity_J_per_K_mol_atoms": null}, "ground_state": {"method": "r²SCAN+U", "program": "our DFT code", "energy_above_hull_meV_per_atom": 11, "magnetic_order": "ferromagnetic", "kind_of_order_is_decided_in_this_method": false}, "notes_on_the_results": {"notes": ["There are imaginary modes at 1 of the 6 wavevectors that were calculated. The lowest calculated mode is 31i cm⁻¹ at X. It has 58% of its kinetic energy on O and 28% on Ca. O moves furthest. So the crystal would distort at 0 K, unless zero-point motion prevents it. Heat can make such a structure stable, which harmonic phonons can't show.", "The sums over the modes don't count as values, since they need every mode to be real. With every imaginary mode, which is 0.8% of all, taken as a real one of the same size, the sums over the zone give a mean frequency of 425 cm⁻¹, a zero-point energy of 79.1 meV per atom, and at 298 K an entropy of 19.6 and a heat capacity of 17.5 J/(K·mol of atoms). The lowest gap in the spectrum runs from 391 to 428 cm⁻¹.", "The forces are those of its calculated ferromagnetic order at 0 K.", "The remaining notes are on the crystal's structure and ground state.", "The magnetic order is undecided, since the lowest states are too close to rank with confidence."]}, "run_times": {"this_property": ["Our DFT code, r²SCAN+U single point (24 atoms, 32 k-points, spin-polarised): 38 s on 4 vCPUs (AMD EPYC).", "Our DFT code, r²SCAN+U single point, 165 runs (spin-polarised): from 15 s (24 atoms, 32 k-points) to 54 s (48 atoms, 16 k-points) on 16 vCPUs (AMD EPYC), summing to 91 min.", "Our DFT code, PBEsol+U single point, 4 runs (24 atoms, spin-polarised): from 7 s (16 k-points, light settings) to 13 s (45 k-points) on 4 vCPUs (AMD EPYC), summing to 41 s.", "Our DFT code, PBEsol+U single point (24 atoms, 128 k-points, spin-polarised): 17 s on 16 vCPUs (AMD EPYC).", "Our DFT code, PBEsol+U search for the lowest filling of the orbitals, 2 runs (24 atoms, 8 k-points, spin-polarised, light settings): 8 s each on 4 vCPUs (AMD EPYC).", "Our DFT code, PBEsol+U relaxation (24 atoms, 45 k-points, spin-polarised, 6 steps): 19 s on 16 vCPUs (AMD EPYC).", "Our DFT code, PBEsol+U single point with band energies, 2 runs (24 atoms, 128 k-points, spin-polarised): 15 s (bands at 6 k-points) and 28 s (bands at 47 k-points) on 16 vCPUs (AMD EPYC).", "Our DFT code, PBEsol+U DFPT permittivity and Born charges with their ground state (24 atoms, 45 k-points, further k-points of its own for the field's response, spin-polarised): 40 s on 16 vCPUs (AMD EPYC).", "phonopy, phonon spectrum and thermal properties from given force constants (24 atoms): 10 s on 4 vCPUs (Intel Xeon).", "phonopy, phonon density of states from given force constants (24 atoms): 2 s on 4 vCPUs (Intel Xeon).", "phonopy, phonon dispersion from given force constants (24 atoms): 2 s on 4 vCPUs (Intel Xeon).", "Together these used 25 vCPU-hours."]}}